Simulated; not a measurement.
{"formula": "C7H14N4OS", "space_group": "P-1", "property": "band gap", "method": {"name": "HSE06, without phonons or spin–orbit coupling, but for the values that name the coupling", "program": "dft", "known_error": ""}, "notes": ["Coordinates of k are in the reciprocal axes of the conventional cell."], "values": {"band_gap_eV": 3.64, "gap_type": "indirect", "valence_top_at": "zone-boundary point k = (0, 0.5, 0.5)", "conduction_bottom_at": "zone-boundary point k = (0.5, 0.5, 0.5)", "least_direct_gap_eV": 3.68, "least_direct_gap_at": "zone-boundary point k = (0.5, 0.5, 0.5)", "band_gap_with_spin_orbit_eV": 3.64}, "structure": {"cell": {"a": 5.701, "b": 8.753, "c": 10.597, "alpha": 71.57, "beta": 75.76, "gamma": 85.81}, "sites": [["C", "2i", 0.0376, 0.2324, 0.2229], ["C", "2i", 0.0898, 0.7878, 0.0829], ["C", "2i", 0.1264, 0.284, 0.3243], ["C", "2i", 0.2643, 0.8563, 0.1383], ["C", "2i", 0.2896, 0.8776, 0.3604], ["C", "2i", 0.3398, 0.3881, 0.2789], ["C", "2i", 0.4364, 0.4369, 0.379], ["H", "2i", 0.0045, 0.7841, 0.331], ["H", "2i", 0.048, 0.8858, 0.7308], ["H", "2i", 0.0624, 0.6585, 0.1334], ["H", "2i", 0.0862, 0.1533, 0.9036], ["H", "2i", 0.0946, 0.6819, 0.819], ["H", "2i", 0.1652, 0.8073, 0.974], ["H", "2i", 0.1873, 0.2246, 0.1389], ["H", "2i", 0.2645, 0.8825, 0.5547], ["H", "2i", 0.2926, 0.9853, 0.0851], ["H", "2i", 0.3355, 0.541, 0.3999], ["H", "2i", 0.3478, 0.437, 0.9955], ["H", "2i", 0.4118, 0.3399, 0.4755], ["H", "2i", 0.3738, 0.5283, 0.6619], ["H", "2i", 0.4414, 0.799, 0.1223], ["O", "2i", 0.3737, 0.4632, 0.8947], ["N", "2i", 0.0241, 0.2477, 0.4535], ["N", "2i", 0.1726, 0.8313, 0.2841], ["N", "2i", 0.1788, 0.8432, 0.4964], ["N", "2i", 0.4269, 0.4364, 0.1483], ["S", "2i", 0.4411, 0.0274, 0.7008]], "relaxed_in": "r²SCAN+rVV10", "starting_structure": "a measured one from the Crystallography Open Database"}, "ground_state": {"method": "r²SCAN+rVV10", "program": "dft", "energy_above_hull_meV_per_atom": 237, "band_gap_eV": 2.79, "magnetic_order": "none"}, "notes_on_the_results": {"notes": ["Spin–orbit coupling doesn't change the gap in r²SCAN on this structure, and so is taken not to change HSE06's."]}, "run_times": {"this_property": ["HSE06 single point with band energies (54 atoms, 24 k-points, bands at 4 k-points): 37 s on 32 vCPUs (Intel Xeon).", "r²SCAN single point, 2 runs (54 atoms): 7 s (24 k-points) and 18 s (96 k-points) on 16 vCPUs (AMD EPYC).", "r²SCAN single point with band energies, 3 runs (54 atoms, 24 k-points): from 8 s (bands at 15 k-points) to 14 s (bands at 84 k-points) on 16 vCPUs (AMD EPYC), summing to 32 s.", "r²SCAN+SOC single point with band energies (54 atoms, 24 k-points, with a search for the band edges over many further k-points): 23 s on 16 vCPUs (AMD EPYC).", "Together these used 41 vCPU-minutes.", "Of these, the runs added for a study of the band edges with spin–orbit coupling (methods run: r²SCAN, r²SCAN+SOC) used 21 vCPU-minutes.", "A calculation may also rest on runs that weren't added for it."]}}